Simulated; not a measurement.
{"material": "amorphous Ti₄₇Si₂₇Hf₂₆ oxide", "family": "amorphous high-κ oxides", "design": {"base": "Ti", "second": "Hf", "second_percent": 26, "third": "Si", "third_percent": 27, "fourth": null, "fourth_percent": 0, "nitrogen": 0}, "nominal_atomic_percent": {"Hf": 8.67, "O": 66.67, "Si": 9.0, "Ti": 15.67}, "method": "One cell of this glass, which learned potentials quenched from the melt and DFT then relaxed. One cell's values scatter about the glass's. Springs kept the hot anions from pairing. So fast a quench leaves more disorder than a real glass has, and the composition may really crystallise or unmix. VASP then calculated the cells in r²SCAN+rVV10 at one k-point, without spin. A cell counts as relaxed if no force is over 0.15 eV/Å. A learned potential proposes how the ions follow a strain or a field, and directions in which it slides are pinned. That can leave one cell's modulus a fifth too high. The moduli are Voigt's averages, an upper bound. Neighbours are counted within 1.32 times the cation's usual distance to its three nearest anions, and their means are over the cations. The mean bond length averages each kind of bond's median. The formation energy is from the elements' crystals and molecules, whose runs had their own cutoff and k-meshes, with no correction. The electrons' responses are plain r²SCAN's. The spectrum is of independent electrons on a finer mesh, with the empty bands raised by HSE06's shift. Tauc's line is fitted where α is 30,000 to 200,000 per cm, and no gap is given where it ends well below the cells' lowest transitions. The index is at 633 nm, from ε∞ in a finite field, with that spectrum's dispersion.", "check_against_measurements": {"summary": "Against measurements on dense films and bulk glasses of oxides and oxynitrides, this method's mean error, and its root-mean-square error in a change, were: density 1% low and 5% (45 cases); Young's modulus 18% low and 21% (29 cases); index 1% high and 3% (34 cases); dielectric constant κ 3% low and 37% (76 cases); Tauc gap 13% low and 23% (31 cases, and 1 with no value). Over amorphous materials of all sorts, they were 1% high and 2% for 50 bond lengths, and 1% high and 13% for 53 coordination numbers. No formation energy or thermal conductivity was compared.", "properties": {"density": {"bar": "met", "least_change_taken_as_resolved": "12%"}, "Young's modulus": {"bar": "missed, with an error in a change of 21% (23% among films), against a bar of 11% and 64% for predicting no change", "least_change_taken_as_resolved": "26%"}, "refractive index": {"bar": "missed, with an error in a change of 4.1% among films, against a bar of 3.5% and 19% for predicting no change", "least_change_taken_as_resolved": "7%"}, "dielectric constant κ": {"bar": "missed, with an error in a change of 37% (45% among films), against a bar of 15% and 90% for predicting no change", "least_change_taken_as_resolved": "57%"}, "Tauc gap": {"bar": "missed, with an error in a change of 23%, against a bar of 9% and 39% for predicting no change", "least_change_taken_as_resolved": "26%"}, "mean bond length": {"bar": "missed, with an error in a change of 2.7% among films, against a bar of 2% and 22% for predicting no change", "least_change_taken_as_resolved": "4%"}, "mean coordination number": {"bar": "missed, with an error in a change of 13% (15% among films), against a bar of 10% and 69% for predicting no change", "least_change_taken_as_resolved": "17%"}}}, "atoms_in_the_cell": {"Hf": 9, "O": 68, "Si": 9, "Ti": 16}, "density_g_per_cm3": 4.587, "youngs_modulus_gpa": 94.43, "mean_coordination": 5.265, "mean_bond_length_angstrom": 1.921, "formation_energy_ev_per_atom": -3.272, "static_dielectric_constant": 14.248, "refractive_index": 1.979, "tauc_gap_ev": 4.263, "bulk_modulus_gpa": 79.647, "shear_modulus_gpa": 36.252, "electronic_dielectric_constant": 3.754, "hse06_gap_between_levels_at_gamma_ev": 4.288, "failures": [], "structure_from_the_learned_potential": {"cubic_cell_side_angstrom": 11.049, "positions_angstrom": {"Hf": [[8.614, 2.885, 1.78], [9.284, 0.246, 3.796], [7.977, 5.966, 0.024], [5.681, 8.402, 0.86], [10.64, 1.595, 10.242], [1.689, 3.38, 7.434], [9.906, 8.256, 5.265], [4.792, 0.091, 10.349], [7.669, 6.235, 5.338]], "O": [[5.146, 10.938, 5.978], [10.949, 8.625, 9.797], [9.412, 6.531, 4.511], [4.706, 7.564, 2.318], [9.039, 2.359, 3.744], [2.135, 4.475, 8.959], [7.211, 5.967, 7.298], [1.894, 0.975, 2.733], [6.113, 2.361, 6.419], [7.413, 10.779, 7.319], [7.263, 4.107, 0.355], [7.64, 4.176, 5.531], [1.294, 1.537, 8.731], [4.054, 10.868, 8.376], [9.233, 10.24, 5.598], [8.284, 0.759, 2.023], [0.007, 0.801, 4.568], [5.25, 1.877, 9.153], [4.145, 4.078, 3.938], [6.303, 6.357, 3.978], [8.127, 3.58, 8.141], [9.817, 5.993, 10.022], [5.36, 8.755, 4.596], [10.803, 3.534, 10.082], [9.632, 1.439, 8.484], [7.715, 7.076, 1.657], [4.996, 4.795, 6.368], [3.667, 5.614, 10.732], [10.23, 7.362, 7.122], [3.116, 10.028, 3.609], [6.0, 6.589, 10.78], [7.5, 9.44, 1.161], [3.411, 0.857, 0.454], [1.883, 7.012, 9.452], [6.85, 3.158, 3.032], [3.796, 6.526, 4.678], [4.981, 10.2, 1.349], [4.446, 6.814, 8.548], [7.315, 0.428, 4.581], [5.888, 8.823, 7.631], [9.612, 10.712, 10.746], [0.243, 10.662, 7.396], [10.765, 3.466, 7.178], [4.642, 8.971, 10.206], [7.979, 7.656, 9.545], [7.786, 8.277, 5.794], [2.34, 10.897, 5.909], [5.648, 4.509, 9.223], [10.802, 10.672, 2.289], [4.637, 1.445, 3.04], [0.896, 0.446, 0.27], [1.078, 5.375, 0.252], [2.425, 4.505, 5.967], [0.531, 9.085, 4.565], [1.627, 8.952, 0.394], [9.963, 8.282, 1.244], [6.25, 1.375, 0.331], [9.142, 9.417, 8.252], [8.695, 1.984, 10.942], [2.22, 9.473, 8.83], [6.826, 10.435, 9.958], [3.435, 8.608, 6.611], [3.183, 1.96, 7.096], [10.703, 2.239, 1.518], [8.876, 1.812, 6.246], [8.811, 9.115, 3.424], [9.553, 4.749, 1.112], [4.723, 3.47, 0.893]], "Si": [[9.345, 2.768, 7.502], [4.934, 5.888, 9.754], [2.186, 5.568, 10.124], [3.815, 4.983, 5.277], [10.638, 4.864, 10.937], [8.536, 8.471, 1.98], [1.524, 8.502, 9.894], [5.002, 7.292, 3.886], [0.607, 0.975, 1.796]], "Ti": [[3.683, 0.226, 2.158], [6.94, 10.019, 5.714], [10.931, 9.652, 0.569], [7.294, 9.301, 8.639], [6.539, 4.34, 7.326], [5.052, 3.155, 2.705], [1.335, 10.683, 4.343], [9.732, 7.64, 8.785], [7.55, 2.45, 4.957], [3.903, 9.774, 5.316], [9.539, 10.976, 7.268], [2.017, 0.125, 7.816], [4.172, 8.606, 8.268], [5.864, 3.048, 10.651], [4.874, 1.359, 7.343], [7.906, 0.31, 0.31]]}}, "structure_relaxed_by_dft": {"cubic_cell_side_angstrom": 11.036, "positions_angstrom": {"Hf": [[8.604, 2.885, 1.783], [9.275, 0.253, 3.798], [7.966, 5.967, 0.021], [5.706, 8.397, 0.829], [10.634, 1.59, 10.221], [1.684, 3.373, 7.432], [9.904, 8.24, 5.267], [4.791, 0.09, 10.326], [7.661, 6.222, 5.365]], "O": [[5.134, 10.926, 5.963], [10.936, 8.632, 9.771], [9.399, 6.519, 4.519], [4.743, 7.576, 2.3], [9.025, 2.351, 3.748], [2.146, 4.435, 8.974], [7.24, 5.956, 7.344], [1.907, 0.977, 2.727], [6.109, 2.358, 6.418], [7.386, 10.763, 7.312], [7.242, 4.101, 0.35], [7.641, 4.166, 5.538], [1.278, 1.537, 8.718], [4.047, 10.845, 8.358], [9.225, 10.23, 5.597], [8.288, 0.773, 2.025], [0.015, 0.817, 4.572], [5.264, 1.857, 9.138], [4.142, 4.061, 3.945], [6.314, 6.343, 3.982], [8.098, 3.553, 8.146], [9.804, 5.998, 10.016], [5.376, 8.745, 4.596], [10.753, 3.533, 10.057], [9.604, 1.429, 8.479], [7.688, 7.091, 1.645], [5.029, 4.825, 6.342], [3.662, 5.614, 10.738], [10.224, 7.353, 7.122], [3.118, 10.019, 3.599], [5.995, 6.576, 10.751], [7.494, 9.459, 1.169], [3.422, 0.884, 0.446], [1.862, 6.98, 9.447], [6.838, 3.157, 3.026], [3.798, 6.524, 4.651], [4.971, 10.188, 1.313], [4.424, 6.798, 8.529], [7.3, 0.426, 4.58], [5.877, 8.81, 7.6], [9.613, 10.708, 10.723], [0.236, 10.644, 7.4], [10.742, 3.458, 7.171], [4.653, 8.959, 10.159], [7.967, 7.663, 9.572], [7.783, 8.261, 5.801], [2.345, 10.892, 5.904], [5.616, 4.495, 9.207], [10.783, 10.681, 2.291], [4.666, 1.429, 3.021], [0.91, 0.442, 0.268], [1.071, 5.346, 0.269], [2.442, 4.514, 5.992], [0.528, 9.092, 4.556], [1.633, 8.939, 0.387], [9.947, 8.29, 1.245], [6.248, 1.368, 0.338], [9.111, 9.395, 8.239], [8.675, 1.992, 10.919], [2.222, 9.44, 8.803], [6.817, 10.414, 9.962], [3.414, 8.59, 6.579], [3.184, 1.959, 7.104], [10.683, 2.243, 1.5], [8.859, 1.792, 6.238], [8.796, 9.115, 3.439], [9.524, 4.748, 1.11], [4.711, 3.461, 0.891]], "Si": [[9.323, 2.755, 7.493], [4.917, 5.88, 9.741], [2.18, 5.541, 10.13], [3.817, 4.989, 5.272], [10.615, 4.857, 10.927], [8.522, 8.477, 1.988], [1.523, 8.477, 9.875], [5.016, 7.284, 3.869], [0.615, 0.99, 1.791]], "Ti": [[3.696, 0.225, 2.139], [6.921, 9.994, 5.701], [10.927, 9.653, 0.567], [7.269, 9.274, 8.639], [6.53, 4.34, 7.347], [5.044, 3.153, 2.696], [1.331, 10.681, 4.337], [9.715, 7.633, 8.778], [7.526, 2.449, 4.948], [3.897, 9.757, 5.3], [9.508, 10.965, 7.263], [2.005, 0.115, 7.802], [4.157, 8.589, 8.242], [5.861, 3.04, 10.639], [4.874, 1.344, 7.332], [7.899, 0.323, 0.31]]}}, "run_times": ["melt and quench on the learned potential PET-MAD-S 1.6 (with VASP's single points, to correct its pressure), 6 runs (99 to 102 atoms): 4,249 to 7,494 s each on 4 vCPUs (AMD EPYC, Intel Xeon).", "r²SCAN+rVV10 relaxation in VASP, 6 runs (99 to 102 atoms): 353 to 736 s each on 16 vCPUs (AMD EPYC, Intel Xeon).", "r²SCAN response to a field in VASP, 4 runs (99 to 102 atoms): 2,179 to 3,079 s each on 16 vCPUs (AMD EPYC).", "r²SCAN+rVV10 force constants in VASP, 4 runs (99 to 102 atoms): 551 to 1,633 s each on 16 vCPUs (AMD EPYC, Intel Xeon).", "r²SCAN+rVV10 elastic constants in VASP, 6 runs (99 to 102 atoms): 877 to 2,487 s each on 16 vCPUs (AMD EPYC, Intel Xeon).", "HSE06 levels in VASP, 4 runs (99 to 102 atoms): 169 to 292 s each on 16 vCPUs (AMD EPYC, Intel Xeon).", "r²SCAN optical spectrum in VASP, 4 runs (99 to 102 atoms): 662 to 1,030 s each on 16 vCPUs (AMD EPYC)."]}